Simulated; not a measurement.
{"formula": "Rb3TlPu3Se8", "space_group": "R-3m", "property": "electric field gradients and quadrupole couplings", "method": {"name": "r²SCAN+rVV10", "program": "dft", "known_error": "In our tests on 74 crystals, none a known magnet or with a U, 83 quadrupole couplings lay typically 10% from the measured ones, but small ones can be far off, and in four salts with nearly degenerate d orbitals Fe's Mössbauer splittings were mostly 1.6 to 3 times too large."}, "notes": ["The gradients are for atoms at rest. Vzz is the tensor's principal value of largest size. A coupling is the size of eQVzz/h, for the isotope's tabulated quadrupole moment Q (Stone, IAEA, INDC(NDS)-0833, 2021). A site's number counts its element's sites in the structure's order.", "Spin–orbit coupling is left out, which can move the gradients at and beside Tl and Pu. In our tests it moved some heavy elements' by next to nothing, and Bi's in Bi₂Se₃ by over half.", "We haven't compared a gradient at Tl with measurement, so the known error doesn't cover it.", "The gradients are those of the magnetic state, whose order, uneven filling of the orbitals or slight distortion can give a site a gradient or an asymmetry that the structure's symmetry forbids. Where it makes a site's atoms differ, the largest is given. An NQR line leaves out the hyperfine field of that order, which would split it.", "The remaining notes are on the crystal's structure and ground state.", "A partly filled 5f shell has several states in r²SCAN, and a calculation can end in one that is up to 0.1 eV per atom above the lowest, with another gap and another ranking of the magnetic orders.", "r²SCAN puts the filled 5f levels of plutonium too high and the empty ones too low, which can close a gap, and then makes its magnetic order unreliable.", "r²SCAN+rVV10 can give a metal moments that are too large, or that the real one lacks, and can choose the wrong order."], "caution": "Some of these results are doubtful; see the notes after them.", "structure": {"cell": {"a": 8.438, "c": 23.848}, "sites": [["Rb", "9d", 0.5, 0, 0.5], ["Tl", "3a", 0, 0, 0], ["Pu", "9e", 0.5, 0, 0], ["Se", "6c", 0, 0, 0.2668], ["Se", "18h", 0.1644, 0.8356, 0.6016]], "relaxed_in": "r²SCAN+rVV10", "starting_structure": "a calculated one from the Alexandria database"}, "values": {"sites": {"Rb": {"Vzz_1e21_V_per_m2": -4.56, "asymmetry": 0.52, "Vzz_axis": "along c", "isotope": "87Rb", "quadrupole_coupling_size_MHz": 14.7, "highest_NQR_line_MHz": 7.68}, "Tl": {"Vzz_1e21_V_per_m2": 0.36, "asymmetry": 0.0}, "Pu": {"Vzz_1e21_V_per_m2": null}, "Se1": {"Vzz_1e21_V_per_m2": -1.72, "asymmetry": 0.0}, "Se2": {"Vzz_1e21_V_per_m2": 12.7, "asymmetry": 0.02}}}, "ground_state": {"method": "r²SCAN+rVV10", "program": "dft", "energy_above_hull_meV_per_atom": 54, "magnetic_order": "ferromagnetic", "kind_of_order_is_decided_in_this_method": false}, "notes_on_the_results": {"notes": ["In 10²¹ V/m², Vzz comes out as +13.5 (asymmetry 0.88) at Pu. That isn't given as a value, since the f shell may be partly filled, and this calculation can't be relied on for which of its orbitals are filled.", "At Tl, Se1 and Se2, a coarser mesh of k-points may change the gradient by up to a quarter, or by 0.04 × 10²¹ V/m² where it is small.", "Where the asymmetry is near 1, Vzz's sign and axis say little.", "The remaining notes are on the crystal's structure and ground state.", "The ground state's moments on plutonium are the spins alone, without the orbital moments that spin–orbit coupling brings. The real moments on plutonium, and their order, may be quite different, or they may vanish.", "The magnetic order is undecided, since the lowest states are too close to rank with confidence.", "Spin–orbit coupling takes the ground state's density of states at the Fermi level from 0.64 to 0.84 per eV per atom. So large a change may come from a sharp peak, and is then unreliable."]}, "run_times": {"this_property": ["r²SCAN+rVV10 single point with electric field gradients, 2 runs (15 atoms, spin-polarised): 80 s (6×6×6 k-mesh) and 2.8 min (432 k-points) on 16 vCPUs."]}}